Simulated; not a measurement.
{"material": "amorphous SiO₂/largely crystalline HfO₂ with an oxide layer of 75% Gd and 25% B", "family": "dipole layers between amorphous silica and largely crystalline hafnia", "design": {"dopant": "B", "codopant": "Gd", "share": 75}, "added_cations_1e14_per_cm2": {"B": 1.81, "Gd": 5.44}, "method": "Learned potentials made this structure. NEP89 quenched the two films, and PET-MAD relaxed them, and then, with every mass set to 25 u, melted the middle of the stack at 5000 K, held it at 3200 K for 4.5 ps, cooled it to 1400 K in 9 ps and then to 100 K, and relaxed it. r²SCAN in VASP at 420 eV (PAW, Γ point, dipole correction) then relaxed it for up to 12 steps, towards 0.12 eV/Å. Atoms tagged 0 stayed where the potentials put them, and those tagged 2 moved as one body. A threshold shift is the vacuum step of a blank, which is the same stack with a layer of HfO₂, less this stack's. The learned potential is poor for open 4f shells, so it melted Y in place of Gd, and only the DFT relaxation tells the two apart. There Gd is trivalent, with its 4f electrons held in the core, so their levels are left out of the gap. Our DFT code has no PAW file of Eu, Gd or Yb with 4f in the core, so VASP calculated these cells. The undoped ones are our DFT code's.", "check_against_measurements": "This method missed its check: for six elements, differences between mean shifts were 0.32 V off, where 0.25 was allowed and predicting no change gives 0.44. That supports a large change's direction, and not its size. The other quantities are unchecked. No measured shift was compared for B. Measured with Gd alone, in other stacks: about −0.35 V from a cap of unknown dose, though +0.11 V without the gate's silicon overlayer (Caraveo-Frescas et al., Applied Physics Letters, 2012).", "limits": "There is no silicon channel, gate metal or fixed charge, and the layer was put at the interface by hand. The potentials have no explicit long-range electrostatics. PET-MAD's energies favour large dipoles more than r²SCAN's do, so it probably exaggerates differences between layers. The slab's free faces can set its gap. The melt's height is fixed by an assumed volume for each oxide, which the added thickness mostly repeats.", "note": "This is one small glass. Its step scatters from glass to glass by 0.6 to 1.2 V, depending on the layer, so only the mean of many is a prediction. A state's shares are of its weight inside VASP's PAW spheres, and another division would give other shares.", "zero_of_the_shifts": "The blank only adds HfO₂ to HfO₂, which should shift nothing, yet its vacuum step lies 0.26 ± 0.05 V from that of the stack with no layer, for an unknown cause. So the zero of these shifts is unsure by about that much, and those from the blank were mostly more negative than the measured ones.", "threshold_shift_of_all_cells_V": {"mean": -0.361, "standard_error": 0.087, "cells": 128, "mean_from_the_stack_with_no_layer": -0.096}, "r2SCAN": {"vacuum_step_hafnia_less_silica_eV": 0.428, "slab_gap_eV": 3.504, "highest_filled_state_shares": {"O": 0.95, "Si": 0.0, "Hf": 0.05, "B": 0.0, "Gd": 0.0}, "lowest_empty_state_shares": {"O": 0.54, "Si": 0.38, "Hf": 0.03, "B": 0.0, "Gd": 0.05}, "threshold_shift_V": -1.404, "largest_force_left_eV_per_angstrom": 0.162, "dopants": {"B": {"effective_coordination_number": 2.9, "oxygen_bond_angstrom": 1.379, "share_of_its_oxygens_on_Si": 0.17, "share_of_its_oxygens_on_Hf": 0.67}, "Gd": {"effective_coordination_number": 5.25, "oxygen_bond_angstrom": 2.282, "share_of_its_oxygens_on_Si": 0.23, "share_of_its_oxygens_on_Hf": 0.73}}, "Si_O_Si_bridges": 45, "oxygens_on_one_Si": 6, "O_O_bonds": 0}, "structure_from_the_learned_potentials": {"cell_angstrom": [10.5, 10.5, 29.0], "elements": "O O O O O O Si O Si Si Si O O O O O Si Si Si O O O O O O Si Si Si O O O Si O O O O Si O O O O Si O O O O Si Si O O Si Si O O Si O O O O O Si Si Si Si O O O Si O O O Si O O Hf O O Hf O Hf O O O Hf O Hf O O O O Hf O Hf Hf Hf Hf O O O O O O Hf O O O Hf O Hf O O O O Hf O O Hf Hf O O O Hf O O Hf O Hf O O O Hf Hf O O O Hf Hf O O O O Hf O O B O B O Gd O Gd O O O O Gd Gd Gd O O Gd O O O", "tags": "10111001101101000101001001100010000101111001000010001111001111100101010121112212222122111221211121121122211112112222121221122112211122122111222111111111111111111111", "positions_angstrom": [[7.832, 2.648, 9.712], [5.072, 6.774, 6.392], [5.955, 5.649, 9.512], [8.049, 4.411, 11.698], [1.151, 8.201, 11.897], [7.881, 7.636, 6.055], [1.552, 8.604, 6.398], [5.84, 8.09, 10.688], [4.389, 5.277, 9.614], [4.148, 9.952, 6.23], [8.277, 0.139, 11.592], [3.81, 6.239, 10.816], [2.979, 3.093, 6.3], [9.898, 3.288, 18.118], [3.766, 5.393, 8.122], [9.77, 1.144, 8.487], [4.413, 2.364, 6.531], [3.584, 5.855, 12.395], [8.202, 1.289, 8.891], [4.188, 3.768, 10.188], [1.189, 4.68, 7.881], [5.832, 3.13, 6.223], [9.655, 9.82, 11.923], [2.469, 7.542, 7.262], [9.342, 5.638, 5.334], [0.964, 6.636, 11.504], [3.263, 0.591, 11.81], [9.357, 4.074, 5.781], [6.7, 7.83, 8.247], [0.802, 9.751, 7.261], [1.117, 6.5, 9.883], [0.252, 5.694, 8.742], [4.373, 0.968, 5.683], [9.897, 6.681, 7.742], [2.63, 5.498, 5.799], [8.087, 6.799, 10.299], [3.447, 0.871, 8.684], [8.432, 1.732, 12.062], [0.635, 9.782, 9.786], [6.046, 2.667, 11.705], [9.973, 6.171, 11.946], [7.42, 2.819, 6.503], [1.883, 1.278, 8.501], [3.485, 2.134, 12.189], [0.444, 3.66, 5.693], [4.423, 2.023, 8.119], [1.805, 4.212, 6.424], [0.62, 0.262, 8.5], [4.098, 10.199, 12.925], [3.784, 10.035, 7.823], [9.432, 7.019, 6.202], [6.34, 7.835, 6.669], [1.688, 0.253, 11.969], [9.716, 4.846, 9.678], [6.618, 7.14, 9.694], [1.962, 5.79, 12.459], [8.34, 2.939, 5.095], [7.462, 1.465, 7.436], [4.356, 4.468, 12.7], [3.727, 0.453, 10.253], [4.102, 0.02, 14.651], [8.9, 5.553, 10.888], [4.533, 3.234, 11.686], [3.541, 6.37, 6.847], [8.438, 3.956, 7.179], [7.9, 0.105, 9.995], [2.795, 9.296, 5.525], [7.581, 2.911, 11.283], [5.598, 9.187, 6.105], [7.24, 10.073, 12.663], [0.24, 7.899, 5.658], [0.681, 9.654, 11.376], [7.705, 3.114, 21.887], [9.641, 0.145, 14.711], [0.138, 6.54, 19.894], [7.521, 1.52, 16.593], [7.704, 10.115, 21.888], [3.866, 1.36, 22.384], [5.201, 1.133, 14.958], [1.201, 6.609, 23.479], [7.748, 1.362, 23.844], [10.233, 6.611, 22.086], [10.232, 3.111, 22.088], [8.131, 4.704, 18.597], [2.495, 4.86, 23.856], [1.201, 3.109, 23.48], [1.225, 7.39, 18.484], [2.45, 6.926, 16.171], [9.589, 1.666, 20.148], [7.748, 4.861, 23.842], [6.455, 3.108, 23.474], [4.326, 6.544, 17.942], [9.118, 4.86, 22.372], [0.449, 6.654, 16.566], [3.418, 1.203, 18.42], [5.593, 9.944, 19.887], [0.055, 1.36, 23.9], [7.172, 2.956, 18.547], [4.767, 4.629, 15.806], [5.308, 1.359, 23.905], [1.374, 4.981, 19.684], [0.989, 4.527, 16.835], [1.201, 10.108, 23.48], [0.054, 4.861, 23.902], [2.454, 6.613, 21.898], [4.292, 1.059, 20.2], [8.47, 8.731, 18.656], [9.468, 4.813, 20.257], [4.319, 6.447, 15.694], [10.231, 10.109, 22.089], [9.52, 6.356, 15.181], [4.667, 10.05, 18.128], [4.979, 10.109, 22.092], [6.455, 6.608, 23.473], [2.496, 1.363, 23.857], [5.308, 8.358, 23.905], [0.644, 0.092, 16.099], [9.118, 1.36, 22.372], [9.33, 6.622, 18.163], [2.453, 3.114, 21.897], [7.706, 6.613, 21.887], [5.246, 6.562, 19.798], [6.615, 8.162, 19.208], [2.496, 8.362, 23.854], [3.867, 8.359, 22.383], [9.479, 8.295, 20.239], [8.561, 1.425, 18.354], [5.308, 4.859, 23.905], [7.747, 8.361, 23.842], [6.176, 7.274, 15.867], [0.475, 3.174, 20.063], [6.191, 3.11, 16.548], [0.054, 8.358, 23.902], [4.979, 3.109, 22.092], [1.992, 10.385, 17.766], [6.455, 10.108, 23.474], [9.119, 8.359, 22.372], [6.805, 5.479, 19.665], [4.177, 8.38, 20.202], [4.381, 2.715, 17.581], [4.98, 6.608, 22.091], [3.866, 4.859, 22.384], [2.453, 10.116, 21.898], [4.056, 5.007, 20.202], [6.142, 8.608, 15.554], [0.269, 8.546, 15.893], [0.353, 3.317, 17.032], [7.087, 3.276, 14.655], [7.606, 5.435, 14.688], [7.338, 4.82, 16.772], [3.026, 8.464, 18.055], [4.827, 9.026, 15.14], [7.451, 7.229, 13.412], [2.574, 0.084, 15.131], [7.248, 9.345, 15.414], [9.099, 8.498, 14.316], [7.542, 1.091, 14.519], [3.087, 4.501, 18.327], [7.436, 10.499, 19.185], [9.544, 10.212, 17.67], [5.788, 8.376, 12.724], [0.524, 2.14, 16.402], [4.205, 6.838, 13.524], [2.024, 2.544, 19.007]]}, "structure_after_r2SCAN": {"cell_angstrom": [10.5, 10.5, 29.0], "elements": "O O O O O O Si O Si Si Si O O O O O Si Si Si O O O O O O Si Si Si O O O Si O O O O Si O O O O Si O O O O Si Si O O Si Si O O Si O O O O O Si Si Si Si O O O Si O O O Si O O Hf O O Hf O Hf O O O Hf O Hf O O O O Hf O Hf Hf Hf Hf O O O O O O Hf O O O Hf O Hf O O O O Hf O O Hf Hf O O O Hf O O Hf O Hf O O O Hf Hf O O O Hf Hf O O O O Hf O O B O B O Gd O Gd O O O O Gd Gd Gd O O Gd O O O", "tags": "10111001101101000101001001100010000101111001000010001111001111100101010121112212222122111221211121121122211112112222121221122112211122122111222111111111111111111111", "positions_angstrom": [[7.768, 2.67, 9.65], [5.072, 6.774, 6.392], [5.941, 5.692, 9.539], [7.938, 4.489, 11.605], [1.072, 8.245, 11.889], [7.881, 7.636, 6.055], [1.552, 8.604, 6.398], [5.793, 8.171, 10.622], [4.373, 5.324, 9.622], [4.148, 9.952, 6.23], [8.23, 0.248, 11.596], [3.767, 6.317, 10.776], [2.979, 3.093, 6.3], [9.548, 3.691, 18.017], [3.766, 5.393, 8.122], [9.77, 1.144, 8.487], [4.413, 2.364, 6.531], [3.542, 5.961, 12.37], [8.202, 1.289, 8.891], [4.156, 3.819, 10.177], [1.189, 4.68, 7.881], [5.832, 3.13, 6.223], [9.59, 9.9, 11.933], [2.469, 7.542, 7.262], [9.342, 5.638, 5.334], [0.907, 6.672, 11.504], [3.151, 0.708, 11.8], [9.357, 4.074, 5.781], [6.7, 7.83, 8.247], [0.802, 9.751, 7.261], [1.087, 6.519, 9.88], [0.252, 5.694, 8.742], [4.373, 0.968, 5.683], [9.897, 6.681, 7.742], [2.63, 5.498, 5.799], [8.092, 6.863, 10.258], [3.447, 0.871, 8.684], [8.413, 1.85, 11.985], [0.582, 9.77, 9.773], [5.984, 2.699, 11.682], [9.928, 6.167, 11.925], [7.42, 2.819, 6.503], [1.883, 1.278, 8.501], [3.378, 2.257, 12.146], [0.444, 3.66, 5.693], [4.423, 2.023, 8.119], [1.805, 4.212, 6.424], [0.62, 0.262, 8.5], [3.913, 10.334, 12.958], [3.784, 10.035, 7.823], [9.432, 7.019, 6.202], [6.34, 7.835, 6.669], [1.577, 0.356, 11.904], [9.69, 4.855, 9.652], [6.604, 7.185, 9.706], [1.926, 5.824, 12.422], [8.34, 2.939, 5.095], [7.462, 1.465, 7.436], [4.352, 4.592, 12.665], [3.689, 0.492, 10.267], [3.848, 0.218, 14.682], [8.865, 5.592, 10.846], [4.486, 3.32, 11.692], [3.541, 6.37, 6.847], [8.438, 3.956, 7.179], [7.884, 0.127, 9.992], [2.795, 9.296, 5.525], [7.507, 2.981, 11.212], [5.598, 9.187, 6.105], [7.134, 10.247, 12.622], [0.24, 7.899, 5.658], [0.607, 9.698, 11.37], [7.212, 3.6, 21.715], [9.376, 0.497, 14.628], [-0.231, 6.996, 19.78], [7.195, 1.898, 16.507], [7.212, 10.601, 21.716], [3.373, 1.846, 22.212], [4.925, 1.368, 14.884], [0.708, 7.096, 23.308], [7.256, 1.848, 23.673], [9.74, 7.098, 21.914], [9.739, 3.597, 21.916], [7.792, 5.116, 18.478], [2.003, 5.346, 23.684], [0.708, 3.596, 23.308], [0.959, 7.747, 18.382], [2.157, 7.148, 16.037], [9.21, 2.107, 20.035], [7.255, 5.348, 23.671], [5.963, 3.595, 23.302], [4.08, 7.013, 17.786], [8.626, 5.347, 22.2], [0.171, 7.007, 16.498], [3.059, 1.687, 18.308], [5.217, 10.421, 19.776], [-0.438, 1.846, 23.728], [6.852, 3.357, 18.444], [4.508, 4.987, 15.685], [4.816, 1.845, 23.734], [0.956, 5.403, 19.568], [0.641, 4.903, 16.732], [0.709, 10.595, 23.308], [-0.439, 5.347, 23.73], [1.962, 7.099, 21.726], [3.91, 1.551, 20.07], [8.068, 9.151, 18.501], [9.071, 5.29, 20.124], [4.083, 6.798, 15.664], [9.738, 10.596, 21.917], [9.3, 6.708, 15.094], [4.327, 10.569, 18.009], [4.486, 10.596, 21.921], [5.962, 7.095, 23.301], [2.003, 1.849, 23.685], [4.815, 8.845, 23.733], [0.289, 0.47, 16.09], [8.626, 1.846, 22.2], [9.013, 7.044, 18.028], [1.961, 3.6, 21.725], [7.213, 7.1, 21.715], [4.893, 7.038, 19.693], [6.224, 8.63, 19.099], [2.003, 8.848, 23.682], [3.375, 8.846, 22.211], [9.066, 8.739, 20.074], [8.229, 1.838, 18.261], [4.815, 5.346, 23.733], [7.255, 8.847, 23.67], [6.025, 7.497, 15.671], [0.117, 3.618, 19.971], [5.884, 3.482, 16.471], [-0.439, 8.845, 23.73], [4.486, 3.596, 21.921], [1.61, 10.866, 17.72], [5.963, 10.595, 23.302], [8.626, 8.846, 22.2], [6.404, 5.923, 19.425], [3.789, 8.863, 20.032], [4.055, 3.158, 17.459], [4.487, 7.095, 21.919], [3.373, 5.346, 22.212], [1.961, 10.602, 21.726], [3.642, 5.524, 20.054], [5.929, 8.854, 15.512], [0.047, 8.92, 15.863], [0.001, 3.698, 16.941], [6.75, 3.575, 14.537], [7.396, 5.709, 14.565], [7.067, 5.149, 16.639], [2.7, 8.94, 17.841], [4.554, 9.246, 15.253], [7.316, 7.488, 13.233], [2.321, 0.285, 15.142], [7.003, 9.635, 15.376], [8.893, 8.816, 14.243], [7.25, 1.409, 14.449], [2.688, 4.986, 18.166], [7.075, 10.918, 19.028], [9.202, 10.621, 17.548], [5.61, 8.588, 12.648], [0.148, 2.52, 16.298], [4.077, 7.02, 13.454], [1.65, 3.005, 18.873]]}, "run_times": ["melt and quench of 2 cells with the learned potential PET-MAD, 64 runs (164 atoms): 2,567 to 9,556 s each on 4 vCPUs (AMD EPYC, Intel Xeon).", "r²SCAN relaxation in VASP, 128 runs (164 atoms): 756 to 5,720 s each on 16 vCPUs (AMD EPYC, Intel Xeon).", "HSE06 single point in VASP, 4 runs (164 atoms): 1,456 to 2,248 s each on 16 vCPUs (AMD EPYC, Intel Xeon)."]}